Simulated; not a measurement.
{"formula": "Cu2BeSiTe4", "space_group": "I-42m", "property": "refractive index and optical absorption", "method": {"name": "r²SCAN+rVV10 by independent particles, moved to HSE06's gap, without excitons, local fields, phonons or spin–orbit coupling", "program": "dft", "known_error": "In our tests on 54 crystals with direct gaps over 1.2 eV, it missed the refractive index measured below the gap by 3% on average, while Abbe numbers were about a quarter too high, and absorption near the edge was often only half the measured."}, "notes": ["If p, d or f levels of Te form a band edge, spin–orbit coupling mixes them, which can shrink the spread between polarisations.", "The onsets share the error of HSE06's gap. In our tests on 80 compounds of Cu or Ag, HSE06 missed the measured gap by 0.35 eV on average, and was usually too narrow.", "The remaining notes are on the crystal's structure and ground state.", "The ground state's two gaps alone don't show whether spin–orbit coupling has inverted the bands.", "r²SCAN+rVV10 puts Cu's and Ag's filled d levels too high, so such a compound's gap is typically 0.6 to 1.1 eV too narrow, and can close.", "With spin–orbit coupling a gap in r²SCAN+rVV10 is usually too narrow, unless the bands are inverted, so it needn't be nearer the real one than the gap without."], "caution": "Some of these results are doubtful; see the notes after them.", "values": {"refractive_index_at_long_wavelengths": 3.12, "electronic_permittivity": 9.73, "refractive_index_at_589_nm": 3.25, "refractive_index_at_589_nm_by_polarisation": {"across c": 3.1, "along c": 3.54}, "birefringence_at_long_wavelengths": 0.098, "birefringence_at_589_nm": 0.438, "abbe_number": null, "onset_of_direct_absorption_at_1_per_μm_eV": 1.15, "onset_above_band_gap_eV": 0.33, "onset_of_direct_absorption_at_10_per_μm_eV": 1.74, "direct_absorption_at_589_nm_per_μm": 10, "efficiency_of_an_ideal_solar_cell_0.5_μm_thick_by_direct_absorption_percent": 20.5}, "structure": {"cell": {"a": 5.785, "c": 11.838}, "sites": [["Cu", "4d", 0, 0.5, 0.25], ["Be", "2a", 0, 0, 0], ["Si", "2b", 0, 0, 0.5], ["Te", "8i", 0.244, 0.244, 0.1245]], "relaxed_in": "r²SCAN+rVV10", "starting_structure": "a calculated one, made by putting other elements into a structure from the Materials Project or the Crystallography Open Database and relaxing it with the learned potential PET-OMat"}, "ground_state": {"method": "r²SCAN+rVV10", "program": "dft", "energy_above_hull_meV_per_atom": 31, "magnetic_order": "none"}, "notes_on_the_results": {"notes": ["Every transition is moved up by 0.53 eV, which makes the least direct gap 1.07 eV, as in HSE06. The band gap in HSE06 is 0.82 eV, and without phonons nothing is absorbed between the two.", "The transition across r²SCAN+rVV10's least direct gap, at Γ, is allowed: its Kane energy 2|p|²/m is 1.7 eV, as a mean over polarisations (2.5 across c and 0.00 along c). That is summed over the 2 transitions within about 0.03 eV of the lowest.", "Some polarisation reaches 1 per μm at 1.10 eV, and at 1.36 eV all of them do, a spread of 0.26 eV. By axis, it is first reached at 1.10 eV across c and 1.36 eV along c.", "Up to 8 eV, the mean ε₂, smoothed, has peaks of 3.6 at 1.8 eV and 15 at 4.6 eV.", "Light of 589 nm lies above the direct gap, so the index there is the real part of a complex one, which we haven't tested and which can change fast with the wavelength. The mean index doesn't rise from 656 nm to 486, where it is 3.24 and 3.23, so it has no Abbe number.", "Sunlight (AM1.5G) offers 53.1 mA/cm² above the band gap of 0.82 eV, of which a film 500 nm thick on a mirror, with no reflection at its front, absorbs 41.8. With only the radiative loss of a perfect absorber with that gap, a film's efficiency would be 20.5%.", "Spin–orbit coupling, which is left out, narrows the least direct gap by 0.24 eV, and may move the onsets by as much."]}, "run_times": {"this_property": ["HSE06 single point with band energies (8 atoms, 75 k-points, bands at 3 k-points): 59 s on 16 vCPUs (Intel Xeon).", "HSE06 single point (8 atoms, 75 k-points): 18 s on 16 vCPUs (AMD EPYC).", "r²SCAN+rVV10 single point with independent-particle optics, 2 runs (8 atoms, 144 k-points): 26 s (1 k-point for the optics, 13 empty bands) and 3.1 min (37 empty bands) on 4 vCPUs (AMD EPYC).", "Together these used 35 vCPU-minutes."]}}